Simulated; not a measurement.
{"formula": "SrMgCu2H6", "space_group": "C2/c", "property": "spin–orbit splittings at the band edges", "method": {"name": "r²SCAN with spin–orbit coupling", "program": "dft", "known_error": "In our tests on 11 semiconductors with no atom heavier than tellurium, r²SCAN's split-off energies were typically 5% under the measured ones (in Carrier and Wei, arXiv:cond-mat/0403409), while its gaps are usually too narrow, and its spin splittings have had only one test against measurement (Sakano et al., arXiv:1205.3005)."}, "notes": ["The bands, and so the gap, were made self-consistent with spin–orbit coupling, with no atom moved.", "The crystal has an inversion, which with time reversal keeps every level twofold, so no band's spins are split.", "Coordinates of k are in the reciprocal axes of the conventional cell.", "The remaining notes are on the crystal's structure and ground state.", "The gap in r²SCAN is typically 20 to 30% too narrow, by our tests."], "values": {"r²SCAN_gap_without_the_coupling_eV": 1.48, "r²SCAN_gap_with_the_coupling_eV": 1.48, "valence_top_at": "zone-boundary point k = (0, 1, 0)", "conduction_bottom_at": "zone-boundary point k = (0, 1, 0)", "valence_spin_splitting_meV": 0, "valence_spin_splitting_coefficient_α_eV_Å": 0, "conduction_spin_splitting_meV": 0, "conduction_spin_splitting_coefficient_α_eV_Å": 0}, "structure": {"cell": {"a": 8.697, "b": 9.398, "c": 5.415, "beta": 105.44}, "sites": [["Sr", "4e", 0, 0.1735, 0.25], ["Mg", "4e", 0, 0.5941, 0.25], ["Cu", "8f", 0.2279, 0.0915, 0.8077], ["H", "8f", 0.0813, 0.4053, 0.1161], ["H", "8f", 0.1521, 0.2456, 0.6993], ["H", "8f", 0.1649, 0.0117, 0.038]], "relaxed_in": "r²SCAN", "starting_structure": "a calculated one from the Alexandria database"}, "ground_state": {"method": "r²SCAN", "program": "dft", "energy_above_hull_meV_per_atom": 45, "magnetic_order": "none"}, "notes_on_the_results": {"notes": ["Without the coupling, neither edge is a threefold level that lies clear of the other bands, so no split-off energy is given."]}, "run_times": {"this_property": ["r²SCAN+SOC single point with band energies (20 atoms, 48 k-points, with a search for the band edges over many further k-points): 8 s on 16 vCPUs (AMD EPYC)."]}}